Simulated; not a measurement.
{"series": "Ions by the loss of X from Ge(O)X2, in the gas", "what_changes": "the ligand X", "about": "These values are gathered from the members' own records, and the series may have further members that aren't given here. A pair of members is compared in the methods that have both. The methods disagree on it if two put it in opposite orders, each by more than any stated margin, and it's otherwise too close to tell if one is within that margin. Signs are counted likewise. A percentage is null where the mean size is within the margin. Agreement between methods doesn't show that they're right.", "quantities": [{"quantity": "the threshold at 0 K of dissociative attachment, with the electron on what is lost, in eV", "methods_and_checks": ["A threshold is the least energy that an electron has to bring for the parts at rest, with no barrier or resonance calculated, and a negative one means that the step gives out energy. Single points in PySCF, in a triple-zeta basis with diffuse functions (quadruple zeta for CCSD(T)), on ωB97X-D3(BJ) structures, with a shared spin–orbit shift and, unless the value is vertical, zero-point energy. A member may never have been made. Each ion has the lowest form that any start reached. Other isomers weren't searched for, and may lie lower. Thresholds of attachment aren't checked against measurements."], "members": [{"member": "e⁻ + Ge(O)H2 → Ge(O)H + H⁻ (X = H)", "ωB97M-V": 2.11, "PBE0-D3(BJ)": 2.19, "r²SCAN-D4": 2.07, "B2GP-PLYP-D3(BJ)": 2.48, "CCSD(T)": 2.26}, {"member": "e⁻ + Ge(O)Me2 → Ge(O)Me + CH3⁻ (X = Me)", "ωB97M-V": 2.81, "PBE0-D3(BJ)": 2.87, "r²SCAN-D4": 2.71, "B2GP-PLYP-D3(BJ)": 2.94, "CCSD(T)": 2.86}, {"member": "e⁻ + GeOF2 → GeOF + F⁻ (X = F)", "ωB97M-V": 1.09, "PBE0-D3(BJ)": 1.12, "r²SCAN-D4": 1.14, "B2GP-PLYP-D3(BJ)": 1.39, "CCSD(T)": 1.32}, {"member": "e⁻ + GeOCl2 → GeOCl + Cl⁻ (X = Cl)", "ωB97M-V": -0.31, "PBE0-D3(BJ)": -0.25, "r²SCAN-D4": -0.3, "B2GP-PLYP-D3(BJ)": 0.01, "CCSD(T)": -0.14}, {"member": "e⁻ + GeOBr2 → GeOBr + Br⁻ (X = Br)", "ωB97M-V": -0.63, "PBE0-D3(BJ)": -0.55, "r²SCAN-D4": -0.61, "B2GP-PLYP-D3(BJ)": -0.3, "CCSD(T)": -0.5}, {"member": "e⁻ + GeOI2 → GeOI + I⁻ (X = I)", "ωB97M-V": -1.01, "PBE0-D3(BJ)": -0.88, "r²SCAN-D4": -0.97, "B2GP-PLYP-D3(BJ)": -0.66, "CCSD(T)": -0.88}, {"member": "e⁻ + GeO(OH)2 → GeO(OH) + OH⁻ (X = OH, hydroxo)", "ωB97M-V": 2.1, "PBE0-D3(BJ)": 2.15, "r²SCAN-D4": 2.1, "B2GP-PLYP-D3(BJ)": 2.37, "CCSD(T)": 2.25}], "agreement": {"margin": 0.05, "all methods": {"on_each_member's_sign": {"agree": 6, "disagree": 0, "too_close_to_tell": 1}, "on_each_pair's_order": {"agree": 20, "disagree": 0, "too_close_to_tell": 1}}, "PBE0-D3(BJ) against ωB97M-V": {"on_each_member's_sign": {"agree": 7, "disagree": 0}, "on_each_pair's_order": {"agree": 20, "disagree": 0, "too_close_to_tell": 1}, "mean_difference": 0.07, "mean_absolute_difference_as_percent_of_the_mean_size": 4.9, "mean_absolute_difference_in_changes_between_members_as_percent_of_their_mean_size": 2.0}, "r²SCAN-D4 against ωB97M-V": {"on_each_member's_sign": {"agree": 7, "disagree": 0}, "on_each_pair's_order": {"agree": 20, "disagree": 0, "too_close_to_tell": 1}, "mean_difference": -0.00286, "mean_absolute_difference_as_percent_of_the_mean_size": 2.6, "mean_absolute_difference_in_changes_between_members_as_percent_of_their_mean_size": 3.3}, "B2GP-PLYP-D3(BJ) against ωB97M-V": {"on_each_member's_sign": {"agree": 6, "disagree": 0, "too_close_to_tell": 1}, "on_each_pair's_order": {"agree": 20, "disagree": 0, "too_close_to_tell": 1}, "mean_difference": 0.296, "mean_absolute_difference_as_percent_of_the_mean_size": 20.6, "mean_absolute_difference_in_changes_between_members_as_percent_of_their_mean_size": 4.7}, "CCSD(T) against ωB97M-V": {"on_each_member's_sign": {"agree": 7, "disagree": 0}, "on_each_pair's_order": {"agree": 20, "disagree": 0, "too_close_to_tell": 1}, "mean_difference": 0.144, "mean_absolute_difference_as_percent_of_the_mean_size": 10.0, "mean_absolute_difference_in_changes_between_members_as_percent_of_their_mean_size": 3.3}}}, {"quantity": "the threshold at 0 K of dissociative ionisation, in eV", "methods_and_checks": ["A threshold is the least energy that an electron has to bring for the parts at rest, with no barrier or resonance calculated, and a negative one means that the step gives out energy. Single points in PySCF, in a triple-zeta basis with diffuse functions (quadruple zeta for CCSD(T)), on ωB97X-D3(BJ) structures, with a shared spin–orbit shift and, unless the value is vertical, zero-point energy. A member may never have been made. Each ion has the lowest form that any start reached. Other isomers weren't searched for, and may lie lower. The check that follows covers only the members that are marked as within it. On 16 measured thresholds of dissociative ionisation (of halomethanes, three hydrides and three carbonyls), ωB97M-V is off by a mean of 0.25 eV (2.1%), which passes the limit of 3% that was set beforehand, as do its trends."], "members": [{"member": "e⁻ + Ge(O)H2 → Ge(O)H⁺ (rearranged) + H + 2 e⁻ (X = H)", "note": "Ge(O)H⁺ has 1 stretched or broken Ge–H bond (2.63 Å) and 1 new O–H contact at a bonding distance (0.96 Å). So this value isn't comparable with an intact ion's. ωB97M-V is 0.39 eV from CCSD(T) for this value, so the main value is unsure.", "ωB97M-V": 8.28, "PBE0-D3(BJ)": 8.44, "r²SCAN-D4": 8.68, "B2GP-PLYP-D3(BJ)": 8.51, "CCSD(T)": 8.67}, {"member": "e⁻ + Ge(O)Me2 → Ge(O)Me⁺ + CH3 + 2 e⁻ (X = Me)", "ωB97M-V": 10.9, "PBE0-D3(BJ)": 10.87, "r²SCAN-D4": 10.71, "B2GP-PLYP-D3(BJ)": 10.75, "CCSD(T)": 10.88}, {"member": "e⁻ + GeOF2 → GeOF⁺ + F + 2 e⁻ (X = F)", "ωB97M-V": 14.79, "PBE0-D3(BJ)": 14.71, "r²SCAN-D4": 14.82, "B2GP-PLYP-D3(BJ)": 14.71, "CCSD(T)": 14.8}, {"member": "e⁻ + GeOCl2 → GeOCl⁺ (rearranged) + Cl + 2 e⁻ (X = Cl)", "note": "GeOCl⁺ has 1 new O–Cl contact at a bonding distance (1.71 Å). So this value isn't comparable with an intact ion's.", "ωB97M-V": 12.45, "PBE0-D3(BJ)": 12.67, "r²SCAN-D4": 12.89, "B2GP-PLYP-D3(BJ)": 12.77, "CCSD(T)": 12.79}, {"member": "e⁻ + GeOBr2 → GeOBr⁺ (rearranged) + Br + 2 e⁻ (X = Br)", "note": "GeOBr⁺ has 1 new O–Br contact at a bonding distance (1.85 Å). So this value isn't comparable with an intact ion's.", "ωB97M-V": 11.32, "PBE0-D3(BJ)": 11.66, "r²SCAN-D4": 11.89, "B2GP-PLYP-D3(BJ)": 11.7, "CCSD(T)": 11.67}, {"member": "e⁻ + GeOI2 → GeOI⁺ (rearranged) + I + 2 e⁻ (X = I)", "note": "GeOI⁺ has 1 new O–I contact at a bonding distance (2.02 Å). So this value isn't comparable with an intact ion's.", "ωB97M-V": 9.93, "PBE0-D3(BJ)": 10.34, "r²SCAN-D4": 10.48, "B2GP-PLYP-D3(BJ)": 10.33, "CCSD(T)": 10.2}, {"member": "e⁻ + GeO(OH)2 → GeO(OH)⁺ + OH + 2 e⁻ (X = OH, hydroxo)", "ωB97M-V": 13.22, "PBE0-D3(BJ)": 13.15, "r²SCAN-D4": 13.16, "B2GP-PLYP-D3(BJ)": 13.15, "CCSD(T)": 13.26}], "agreement": {"margin": 0.05, "all methods": {"on_each_member's_sign": {"agree": 7, "disagree": 0}, "on_each_pair's_order": {"agree": 21, "disagree": 0}}, "PBE0-D3(BJ) against ωB97M-V": {"on_each_member's_sign": {"agree": 7, "disagree": 0}, "on_each_pair's_order": {"agree": 21, "disagree": 0}, "mean_difference": 0.136, "mean_absolute_difference_as_percent_of_the_mean_size": 1.6, "mean_absolute_difference_in_changes_between_members_as_percent_of_their_mean_size": 9.2}, "r²SCAN-D4 against ωB97M-V": {"on_each_member's_sign": {"agree": 7, "disagree": 0}, "on_each_pair's_order": {"agree": 21, "disagree": 0}, "mean_difference": 0.249, "mean_absolute_difference_as_percent_of_the_mean_size": 2.8, "mean_absolute_difference_in_changes_between_members_as_percent_of_their_mean_size": 14.1}, "B2GP-PLYP-D3(BJ) against ωB97M-V": {"on_each_member's_sign": {"agree": 7, "disagree": 0}, "on_each_pair's_order": {"agree": 21, "disagree": 0}, "mean_difference": 0.147, "mean_absolute_difference_as_percent_of_the_mean_size": 2.0, "mean_absolute_difference_in_changes_between_members_as_percent_of_their_mean_size": 10.7}, "CCSD(T) against ωB97M-V": {"on_each_member's_sign": {"agree": 7, "disagree": 0}, "on_each_pair's_order": {"agree": 21, "disagree": 0}, "mean_difference": 0.197, "mean_absolute_difference_as_percent_of_the_mean_size": 1.8, "mean_absolute_difference_in_changes_between_members_as_percent_of_their_mean_size": 8.0}}}, {"quantity": "the threshold at 0 K of dissociative attachment, with the electron on what remains, in eV", "methods_and_checks": ["A threshold is the least energy that an electron has to bring for the parts at rest, with no barrier or resonance calculated, and a negative one means that the step gives out energy. Single points in PySCF, in a triple-zeta basis with diffuse functions (quadruple zeta for CCSD(T)), on ωB97X-D3(BJ) structures, with a shared spin–orbit shift and, unless the value is vertical, zero-point energy. A member may never have been made. Each ion has the lowest form that any start reached. Other isomers weren't searched for, and may lie lower. Thresholds of attachment aren't checked against measurements."], "members": [{"member": "e⁻ + Ge(O)H2 → Ge(O)H⁻ + H (X = H)", "ωB97M-V": 0.68, "PBE0-D3(BJ)": 0.7, "r²SCAN-D4": 0.73, "B2GP-PLYP-D3(BJ)": 0.73, "CCSD(T)": 0.77}, {"member": "e⁻ + Ge(O)Me2 → Ge(O)Me⁻ + CH3 (X = Me)", "ωB97M-V": 0.77, "PBE0-D3(BJ)": 0.84, "r²SCAN-D4": 0.67, "B2GP-PLYP-D3(BJ)": 0.78, "CCSD(T)": 0.78}, {"member": "e⁻ + GeOF2 → GeOF⁻ + F (X = F)", "ωB97M-V": 1.1, "PBE0-D3(BJ)": 1.16, "r²SCAN-D4": 1.29, "B2GP-PLYP-D3(BJ)": 1.19, "CCSD(T)": 1.25}, {"member": "e⁻ + GeOCl2 → GeOCl⁻ + Cl (X = Cl)", "ωB97M-V": -0.25, "PBE0-D3(BJ)": -0.08, "r²SCAN-D4": -0.05, "B2GP-PLYP-D3(BJ)": -0.2, "CCSD(T)": -0.19}, {"member": "e⁻ + GeOBr2 → GeOBr⁻ + Br (X = Br)", "ωB97M-V": -0.97, "PBE0-D3(BJ)": -0.68, "r²SCAN-D4": -0.64, "B2GP-PLYP-D3(BJ)": -0.79, "CCSD(T)": -0.85}, {"member": "e⁻ + GeOI2 → GeOI⁻ + I (X = I)", "ωB97M-V": -1.68, "PBE0-D3(BJ)": -1.33, "r²SCAN-D4": -1.34, "B2GP-PLYP-D3(BJ)": -1.41, "CCSD(T)": -1.53}, {"member": "e⁻ + GeO(OH)2 → GeO(OH)⁻ + OH (X = OH, hydroxo)", "ωB97M-V": 0.84, "PBE0-D3(BJ)": 0.91, "r²SCAN-D4": 0.92, "B2GP-PLYP-D3(BJ)": 0.93, "CCSD(T)": 0.98}], "agreement": {"margin": 0.05, "all methods": {"on_each_member's_sign": {"agree": 6, "disagree": 0, "too_close_to_tell": 1}, "on_each_pair's_order": {"agree": 20, "disagree": 1}}, "PBE0-D3(BJ) against ωB97M-V": {"on_each_member's_sign": {"agree": 7, "disagree": 0}, "on_each_pair's_order": {"agree": 21, "disagree": 0}, "mean_difference": 0.147, "mean_absolute_difference_as_percent_of_the_mean_size": 16.4, "mean_absolute_difference_in_changes_between_members_as_percent_of_their_mean_size": 11.9}, "r²SCAN-D4 against ωB97M-V": {"on_each_member's_sign": {"agree": 6, "disagree": 0, "too_close_to_tell": 1}, "on_each_pair's_order": {"agree": 20, "disagree": 1}, "mean_difference": 0.156, "mean_absolute_difference_as_percent_of_the_mean_size": 20.5, "mean_absolute_difference_in_changes_between_members_as_percent_of_their_mean_size": 15.4}, "B2GP-PLYP-D3(BJ) against ωB97M-V": {"on_each_member's_sign": {"agree": 7, "disagree": 0}, "on_each_pair's_order": {"agree": 20, "disagree": 0, "too_close_to_tell": 1}, "mean_difference": 0.106, "mean_absolute_difference_as_percent_of_the_mean_size": 11.8, "mean_absolute_difference_in_changes_between_members_as_percent_of_their_mean_size": 8.3}, "CCSD(T) against ωB97M-V": {"on_each_member's_sign": {"agree": 7, "disagree": 0}, "on_each_pair's_order": {"agree": 20, "disagree": 0, "too_close_to_tell": 1}, "mean_difference": 0.103, "mean_absolute_difference_as_percent_of_the_mean_size": 11.4, "mean_absolute_difference_in_changes_between_members_as_percent_of_their_mean_size": 5.0}}}]}